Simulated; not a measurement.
{"material": "amorphous Si₂₀Sb₈Te₇₂", "family": "chalcogenide glasses", "design": {"Ge": 0, "As": 0, "Sb": 8, "Si": 20, "Ga": 0, "chalcogens": {"Te": 100}}, "nominal_atomic_percent": {"Si": 20, "Sb": 8, "Te": 72.0}, "method": "A learned potential (a NEP fitted to r²SCAN-D3) cooled 16 melts of about 400 atoms from 1400 K at 0.5 K/ps in LAMMPS. The melts were cooled under 0.1 GPa, which was then released. The densities and neighbours are the potential's, at 300 K, over the 16 that stayed amorphous. The mean coordination counts an atom's neighbours, which lie within 1.18 times the sum of the covalent radii. The neighbours are counted in the same way. The rest are means over small cells, which the potential quenched faster. r²SCAN-D3 in the DFT code relaxed the atoms without spin, in a cell whose volume the potential had set, and HSE06 was run on the result. A gap lies between a cell's highest filled and lowest empty levels at Γ. The gap without tail states leaves about four orbitals per hundred atoms out of each band. The formation energy is from the elements' crystals, with no correction. The quench is many orders of magnitude faster than any real melt's, and the glass has no hydrogen or pores, so a deposited film may be denser or lighter. This composition may crystallise or unmix when it is really melted. In tests r²SCAN-D3 lowered the potential's resting cells by 20 to 75 meV/atom, so the potential's structures are approximate. No glass with Sb and without Ge was compared with measurements. In such selenides this potential has given Sb four Se at 2.72 Å, where measured Ge–Ga–Sb–Se glasses have three at 2.58 Å, so this network may be its artefact.", "check_against_measurements": {"summary": "This method's density was compared with 44 bulk chalcogenide glasses. It was 5% low on average and 12% low at worst, and a change between any two was off by 4.4% (root mean square). Between like glasses of one series it did no better than keeping the volume of an atom constant. The error follows the composition, for a reason that is unchecked. Ge–As–Se glasses with at most 25% Ge and at least 60% Se were 6 to 10% too light and GeS₂ 12%, while selenides with 33 to 40% Ge were within 2%, glasses with Ga within about 3%, and tellurides 0 to 5% too light. The number density is the same quantity over the known mean mass, so it has the same errors. No deposited film was compared, and nor was any gap, formation energy or coordination number.", "properties": {"density": {"bar": "met", "least_change_taken_as_resolved": "13%"}, "number density": {"bar": "met", "least_change_taken_as_resolved": "13%"}}}, "density_g_per_cm3": {"mean": 4.887, "standard_error": 0.008}, "atoms_per_nm3": {"mean": 27.446, "standard_error": 0.044}, "mean_coordination": {"mean": 2.599, "standard_error": 0.006}, "formation_energy_ev_per_atom": {"mean": 0.025, "standard_error": 0.001}, "r2scan_gap_ev": {"mean": 0.614, "standard_error": 0.115}, "r2scan_gap_without_tail_states_ev": {"mean": 1.233, "standard_error": 0.029}, "hse06_gap_ev": {"mean": 0.898, "standard_error": 0.158}, "hse06_gap_without_tail_states_ev": {"mean": 1.619, "standard_error": 0.03}, "each_glass_density_g_per_cm3": [4.926, 4.855, 4.918, 4.862, 4.941, 4.915, 4.873, 4.939, 4.87, 4.866, 4.869, 4.895, 4.89, 4.868, 4.857, 4.847], "neighbours": {"Sb": {"Sb": {"number": 0.027, "distance_angstrom": 2.986}, "Si": {"number": 0.027, "distance_angstrom": 2.645}, "Te": {"number": 3.432, "distance_angstrom": 2.926}}, "Si": {"Sb": {"number": 0.011, "distance_angstrom": 2.645}, "Si": {"number": 0.375, "distance_angstrom": 2.363}, "Te": {"number": 3.614, "distance_angstrom": 2.539}}, "Te": {"Sb": {"number": 0.381, "distance_angstrom": 2.926}, "Si": {"number": 1.004, "distance_angstrom": 2.539}, "Te": {"number": 0.726, "distance_angstrom": 2.874}}}, "small_cells": {"asked": 6, "relaxed": 6, "with_hse06": 6, "whose_relaxation_ended_early": 0, "with_crystalline_order": 0}, "run_times": ["a learned potential's quench at 0.5 K/ps in LAMMPS, 4 melts to a run, 4 runs (400 atoms): 8,549 to 8,586 s each on 4 vCPUs (AMD EPYC).", "a learned potential's quench of 6 small cells in LAMMPS (79 atoms): 295 s on 4 vCPUs (AMD EPYC).", "r²SCAN-D3 relaxation, 6 runs (79 to 83 atoms): 109 to 739 s each on 16 vCPUs (AMD EPYC, Intel Xeon).", "r²SCAN-D3 single point, 6 runs (79 to 83 atoms): 10 to 18 s each on 16 vCPUs (AMD EPYC, Intel Xeon).", "HSE06 single point, 6 runs (79 to 83 atoms): 28 to 104 s each on 16 vCPUs (AMD EPYC, Intel Xeon)."]}